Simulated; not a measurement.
{"formula": "Bi2GeTe4", "space_group": "R-3m", "property": "core-level binding energy in X-ray photoemission", "of": {"line": "Ge 3d5/2"}, "method": {"name": "HSE06 without the valence electrons' spin–orbit coupling, with a core electron taken out of one atom in a supercell of 63 atoms, and the valence electrons relaxed (ΔSCF)", "program": "dft", "known_error": "In our tests without moments, this calculation in HSE06 put 15 measured lines of elements past Ti too low by 0.4 to 2.8 eV, so only differences between one element's crystals should be set against measurements."}, "notes": ["The hole leaves the supercell charged. The DFT code adds 0.05 eV for its periodic images, with the electrons' permittivity of 22.0 to 33.1 that it gives in r²SCAN.", "Counted from the valence band's top, an energy tells as much of that top as of the atom's charge, and a spectrum that is counted from the Fermi level would lie higher.", "If the valence band's top is mainly of the p states of Te, spin–orbit coupling would raise it, and the energy with it, by tenths of an eV.", "The energies are the calculation's own, with no measured line to set their scale. In the supercell, the DFT code's search for a lower state of the electrons was off. Satellites, vibrations and surfaces are left out.", "The remaining notes are on the crystal's structure and ground state.", "Without spin–orbit coupling, the gap in r²SCAN+rVV10 of a compound of Pb, Bi or Po can be far wider than the real one, as it is in PbTe and Bi₂Te₃.", "With spin–orbit coupling a gap in r²SCAN+rVV10 is usually too narrow, so it needn't be nearer the real one than the gap without."], "values": {"binding_energy_from_the_valence_band_top_eV": 29.14, "counted_from": "the valence band's top"}, "structure": {"cell": {"a": 4.335, "c": 41.922}, "sites": [["Bi", "6c", 0, 0, 0.4225], ["Ge", "3a", 0, 0, 0], ["Te", "6c", 0, 0, 0.1308], ["Te", "6c", 0, 0, 0.294]], "relaxed_in": "r²SCAN+rVV10", "starting_structure": "a calculated one from the Materials Project"}, "ground_state": {"method": "r²SCAN+rVV10", "program": "dft", "energy_above_hull_meV_per_atom": 22, "magnetic_order": "none"}, "notes_on_the_results": {"notes": ["The same calculation in plain r²SCAN gives 29.95 eV. Part of that difference is the core's own, and alike in all of the element's crystals."]}, "run_times": {"this_property": ["HSE06 single point (7 atoms, 54 k-points): 23 s on 16 vCPUs (AMD EPYC).", "r²SCAN DFPT permittivity and Born charges with their ground state (7 atoms, 128 k-points, 1,024-point k-mesh for the density and further k-points of its own for the field's response): 77 s on 16 vCPUs (AMD EPYC).", "pydefect, image-charge correction: 2 s on 4 vCPUs (Intel Xeon).", "HSE06 ΔSCF core-level binding energy from a ground state and a spin-polarised core-hole run (63 atoms, 6 k-points): 83 min on 32 vCPUs (Intel Xeon).", "r²SCAN+rVV10 single point (7 atoms, 54 k-points): 10 s on 4 vCPUs (AMD EPYC).", "r²SCAN single point (7 atoms, 54 k-points): 8 s on 4 vCPUs (AMD EPYC).", "r²SCAN ΔSCF core-level binding energy from a ground state and a spin-polarised core-hole run (63 atoms, 6 k-points): 2.9 min on 16 vCPUs (AMD EPYC).", "Together these used 45 vCPU-hours."]}}